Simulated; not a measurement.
{"formula": "SiAs4Se8", "space_group": "F-43m", "property": "point defect", "of": {"defect": "Si vacancy"}, "method": {"name": "r²SCAN+rVV10 supercell at one k-point, searched from several starting structures in PBEsol, corrected for its size, and set against HSE06's band edges", "program": "VASP 6.6.1, with our DFT code for the band edges and the permittivity, and pydefect 0.10.1 for the correction"}, "notes": ["Charges from +2 to −4 were calculated, in a supercell of 52 atoms whose images lie 10.9 Å apart. There, at one mean-value k-point, away from Γ, VASP relaxed 45 defect structures with PBEsol, and then, with r²SCAN+rVV10, the best at each charge that the defect held. A relaxation stops, often at its first step in the second functional, once it is predicted to gain under 4 meV more in the first or 8 meV in the second, and that gain is counted. One that runs out of steps may have up to 50 meV left. The size correction (after Kumagai and Oba) uses a static permittivity of 28.", "At a charge of −2 or above, the vacancy's holes can bond the anions around it in many ways. So further starting structures brought those anions together, or moved one towards the empty site. The most promising new structures, if any, were also relaxed in r²SCAN+rVV10, and count where it finds them clearly lower. A still lower one isn't ruled out.", "Only the nearest neighbours are listed, so longer bonds may be left out."], "caution": "Some of these results are doubtful; see the notes after them.", "structure": {"cell": {"a": 10.911}, "sites": [["Si", "4a", 0, 0, 0], ["As", "16e", 0.3853, 0.3853, 0.3853], ["Se", "16e", 0.1207, 0.1207, 0.1207], ["Se", "16e", 0.6193, 0.6193, 0.6193]], "relaxed_in": "r²SCAN+rVV10", "starting_structure": "a calculated one from the Open Quantum Materials Database"}, "values": {"host_band_gap_eV": 1.03, "stable_charges": [0, -4], "transition_levels": [{"charges": "0/-4", "above_valence_band_eV": 0.4, "below_conduction_band_eV": 0.63}], "formation_energy_with_fermi_level_at_valence_band_top_eV": {"+2": 0.56, "+1": 0.55, "0": 0.51, "-2": 1.43, "-3": 1.85, "-4": 2.12}, "formation_energy_with_fermi_level_in_mid_gap_eV": 0.06, "growth_for_these_energies": {"favours_the_defect": "most", "chemical_potentials_from_elements_at_0_K_eV": {"Si": -1.51}, "in_equilibrium_with": ["the phases into which the crystal would decompose, in its place", "elemental Se", "solid SiSe₂ (structure by analogy)"]}, "opposite_growth": {"chemical_potentials_from_elements_at_0_K_eV": {"Si": -1.06}, "in_equilibrium_with": ["the phases into which the crystal would decompose, in its place", "elemental As", "solid As₂Se₃ from the Materials Project", "solid SiSe₂ (structure by analogy)"], "adds_to_formation_energy_eV": 0.46}, "capture_of_a_carrier": {"charge_before": -3, "captures": "electron", "zero_phonon_line_eV": 0.76, "relaxation_energy_eV": 0.16, "mean_phonon_energy_meV": null, "huang_rhys_factor": null, "classical_barrier_to_nonradiative_capture_eV": null, "emission_peak_if_radiative_eV": 0.6, "emission_width_at_300_K_eV": 0.21}}, "ground_state": {"method": "r²SCAN+rVV10", "program": "our DFT code", "energy_above_hull_meV_per_atom": 49, "magnetic_order": "none"}, "notes_on_the_results": {"notes": ["Aligned by the mean electrostatic potential, HSE06's valence-band top lies 0.15 eV below r²SCAN+rVV10's, and its conduction-band bottom 0.18 eV above r²SCAN+rVV10's, whose gap is 0.69 eV with the supercell's settings. Unless it is said below, a deep level stays put while those edges move, so its depth changes by that edge's shift.", "The level (0/−4) takes more than one electron at once (negative U), and there the charge −1 lies 0.47 eV higher by a hydrogen-like estimate, −2 lies 0.11 eV higher and −3 lies 0.14 eV higher. No positive state was found to be stable in the gap (though the crossing (+1/0) lies only 0.05 eV inside the valence band).", "At a charge of −4, its 4 nearest Se (at first 2.28 Å away) move about 0.1 Å outwards. At a charge of 0, one Se atom nearby moves 2.1 Å, and then has 2 Se at 2.35 Å.", "At a charge of +2 it or the atoms near it can rearrange, but the best such structure that was found misses being stable by 0.06 eV where it comes nearest: one Se atom nearby moves 2.0 Å, into the empty site, and then has 3 Se at 2.38 Å.", "These energies put the crystal 49 meV per atom above its competing phases of other formulas, so it is taken as level with them, which narrows the chemical potentials' range or fixes them.", "At a charge of −3 the defect can capture an electron from the conduction-band bottom, which frees 0.76 eV. The atoms then move, by 1.6 amu^½ Å in mass-weighted distance, and give 0.16 eV to phonons, so the emission peaks at 0.60 eV. Of that relaxation, 0.11 eV is the correction for the cell's size, mostly for the ions' polarisation beyond it. The motion and its forces are only those within the cell. They relax too little within the cell for the phonons' energy to be told from noise, but by a classical estimate the band is 0.21 eV wide at half its height at 300 K. As it came, that energy is 24 meV, for a Huang–Rhys factor of 6.7, which is only for information. The two states' parabolas cross 0.57 eV up, which is the classical barrier to capture without light. Any error in HSE06's gap passes into these energies. This capture is at the level (−3/−4), 0.27 eV above the valence-band top and 0.76 eV below the conduction-band bottom. That isn't among the levels above, since the state at a charge of −3 misses being stable by 0.14 eV where it comes nearest. In that state, with one unpaired electron and 67% of the atoms' spin on eight Se, its 4 nearest Se (at first 2.28 Å away) move about 0.1 Å outwards. With so little relaxation the barrier can't be told from noise either. In our tests in GaN, this method's emission peaks were 0.15 to 0.9 eV too low.", "With the Fermi level less than 0.50 eV below the conduction-band bottom its energy is below zero, so it would form until it had pushed the Fermi level back.", "The remaining notes are on the crystal's structure and ground state.", "At its size, the gap in r²SCAN+rVV10 is typically 20 to 40% too narrow, by our tests, and can be under half the real one."], "on_the_method": {"known_error": "This sort of defect wasn't checked systematically, but donors' levels deeper than 0.1 eV were 0.4 eV from measured ones on average, and anion vacancies' 0.6 eV; formation energies were 0.5 eV off for Schottky and Frenkel pairs, nearly all in halides, and a like calculation of neutral oxygen vacancies was 0.8 eV off."}}, "run_times": {"this_property": ["Our DFT code, r²SCAN single point, 2 runs (13 atoms): 17 s (5×5×5 k-mesh) and 18 s (3×3×3 k-mesh) on 4 vCPUs (Intel Xeon Platinum 8259CL).", "Our DFT code, r²SCAN single point with band energies, 2 runs (13 atoms, 4×4×4 k-mesh): 17 s (bands at 21 k-points) and 30 s (bands at 34 k-points) on 4 vCPUs.", "Our DFT code, HSE06 single point (13 atoms, 4×4×4 k-mesh): 64 s on 16 vCPUs (AMD EPYC).", "Our DFT code, r²SCAN single point with band energies (13 atoms, 4×4×4 k-mesh, bands at 4 k-points): 14 s on 4 vCPUs (AMD EPYC).", "Our DFT code, r²SCAN DFPT Γ-point phonons, permittivity and Born charges with their ground state (13 atoms, 4×4×4 k-mesh, 6×6×6 k-mesh for the density and further k-points of its own for the field's response): 80 s on 16 vCPUs (AMD EPYC).", "pydefect, finite-size charge corrections, 48 runs: 2 to 4 s each on 4 vCPUs, summing to 2.1 min.", "Its runs, timed or not, include those on the perfect crystal, and any on an element, but not those behind its hull of competing phases."]}}